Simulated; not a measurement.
{"step": "TaCp(NH)* → TaCpN* + H*", "abbreviations": {"Cp": "cyclopentadienyl, C5H5"}, "face": "ε-TaN(10-11)", "about": "Part of a network of reactions for the thermal atomic layer deposition of TaN on itself. The slab was cut from the crystal at rev-vdW-DF2's lattice (a = 5.210, c = 2.913 Å), and is 9.2 Å thick, with its lowest 58% of atoms held and N outermost. In rev-vdW-DF2 it had the lowest surface energy of 12 endings with the film's own formula, of 4 low-index faces that aren't polar, each in its smallest cell. In rev-vdW-DF2's tests of this slab with Cl, CO and an adatom, a finer k-mesh than the energies' moved an energy of adsorption by up to 0.02 eV (0.7%), a wider cell (where the site was the same) by 0.006 eV (0.3%), and more held layers by 0.03 eV (1.1%), where the percentages are of those energies' mean size. Vibrations are taken on a rigid slab, so by the reduced mass the stretch of a bond to one of its N, other than H's, can be a quarter or more too low. The film is taken to be this form of the crystal, though it may grow in another, or be amorphous.", "method": "Plane-wave PAW DFT in our DFT code. rev-vdW-DF2 made the structures and vibrations, from starts that learned potentials proposed, and r²SCAN+rVV10, optB88-vdW and RPBE are single points on those structures. optB88-vdW is close kin to rev-vdW-DF2, so their agreement shows little, and RPBE has no dispersion, so it binds large fragments too weakly. A star marks what is adsorbed. Each fragment is alone in its cell on a clean face, where a film that grows is crowded and rough. Energies are electronic, with no zero-point energy unless they say so. The slab is Ta48N48, with its lowest 56 atoms held, in a cell of 1.12 nm² by 25 Å, with a dipole correction. Its k-mesh is 2×2 shifted for structures and 3×3 shifted for energies, which are extrapolated from a Gaussian smearing of 0.2 eV. Each energy had a search for lower electronic states. rev-vdW-DF2's also tested for a magnet, and the other methods have spin only where it found one. Wavenumbers are with the slab held still, so by the reduced mass the stretch of a bond to one of its atoms is too low, by up to about half where that atom is much the lighter. Reactants and products are each at their lowest found, and apart, from runs that aren't among those timed here. Atoms count as bonded within 1.22 times the sum of their covalent radii plus 0.1 Å, and hollows of different stacking aren't told apart.", "search": "The learned potential PET-MAD began 18 scans and 40 guesses with the bonds half made, and refined the lowest, which it also tried at 24 other places. Another learned potential climbed from 32 copies of the lowest tops. DFT tried 4 of the lowest paths, and a lower one may exist. Moves between sites and conformers are taken to be faster than the step. One calculator jumped between all these structures, which is the likely cause of any warning on its trajectory's energy.", "known_errors": ["Against 15 barriers of small molecules on Ru, Rh, Ir and NiAl, derived from measurements (three are those of functionals that match molecular beams, one of them RPBE), the mean absolute error was 0.41 eV (46% of the mean size) in rev-vdW-DF2, 0.50 (55%) in r²SCAN+rVV10, 0.35 (39%) in optB88-vdW and 0.16 (18%) in RPBE. On average rev-vdW-DF2 put the 7 from the gas 0.56 eV (77%) too low, the 5 splittings on the surface 0.29 eV (31%) too low and the 3 recombinations 0.28 eV (22%) too high. In rev-vdW-DF2, 29 differences between them of over 0.2 eV (0.87 on average) were 58% off, and 86% had the right sign. So rev-vdW-DF2 missed our pass mark (0.2 eV and 25%, with differences under 50% off and 85% right in sign). RPBE met it. Trends between faces are barely tested. No measured case had a halogen, a precursor or a large ligand, or was on Mo or a silicide.", "In all 26 whole reactions that were checked against tabulated enthalpies (of metal halides, carbonyls and RuO₄), all four methods put the way from the gaseous precursor to the film too far uphill, by a mean 1.6 to 1.9 eV a molecule (47% to 57% of the mean size). Their spread doesn't show this error, and how it's shared among the steps is unknown.", "A random 162 steps were searched again on PET-MAD alone, about three times as hard and from another seed. In rev-vdW-DF2 its top was over 0.1 eV lower (about 14% of a typical barrier) in 24, and that much higher in 11. Only 10 of the lower ones were converged saddles that lead to the products, and those were at most 0.5 eV lower.", "As a test of the program alone, VASP made r²SCAN+rVV10 single points on the same structures for 1099 steps of smaller fragments without spin. Its barriers differed from our DFT code's by a mean 0.004 eV (0.6% of their mean size), and by at most 0.03."], "outcome": "The top is a saddle that was converged on DFT's forces, with a negative curvature along its mode. DFT relaxations from its two sides gave the structures before and after it. Those could stop at 0.05 eV/Å, so either may be a shelf and no true minimum.", "top_above_the_reactants_eV": {"rev-vdW-DF2": 0.69, "r²SCAN+rVV10": 0.75, "optB88-vdW": 0.71, "RPBE": 0.69, "range": "0.06 eV, 8% of their mean size (0.06 eV without RPBE)"}, "reaction_energy_eV": {"rev-vdW-DF2": -0.71, "r²SCAN+rVV10": -0.71, "optB88-vdW": -0.73, "RPBE": -0.65, "range": "0.08 eV, 11% of their mean size (0.02 eV without RPBE)", "signs": "agree"}, "rates": {"about": "By transition-state theory, at kT/h over the highest in free energy of the top and the two sides, with no tunnelling, diffusion or count of equivalent paths. Where two fragments meet, a constant is per site, and is to be multiplied by both coverages. The adsorbate's atoms vibrate harmonically on a rigid slab, with imaginary modes and those under 50 cm⁻¹ raised to that, which understates the entropy of what is loosely bound.", "°C": [200, 300, 400], "forward": {"rev-vdW-DF2_zero_point_change_to_the_top_eV": -0.1, "rev-vdW-DF2_prefactor_over_the_top_at_300_°C_per_s": "1.1e+13", "log10_rate_constant_per_s": {"rev-vdW-DF2": [6.7, 7.8, 8.6], "r²SCAN+rVV10": [6.2, 7.4, 8.2], "optB88-vdW": [6.5, 7.7, 8.5], "RPBE": [6.8, 7.9, 8.7], "range": [0.6, 0.5, 0.5], "range_without_RPBE": [0.5, 0.4, 0.4]}}, "backward": {"rev-vdW-DF2_zero_point_change_to_the_top_eV": -0.03, "rev-vdW-DF2_prefactor_over_the_top_at_300_°C_per_s": "9.3e+12", "log10_rate_constant_per_s": {"rev-vdW-DF2": [-1.7, 0.9, 2.7], "r²SCAN+rVV10": [-2.3, 0.4, 2.3], "optB88-vdW": [-2.1, 0.6, 2.4], "RPBE": [-1.0, 1.5, 3.2], "range": [1.3, 1.1, 0.9], "range_without_RPBE": [0.6, 0.5, 0.4]}}}, "in_rev-vdW-DF2": {"apart": {"TaCp(NH)*": "Ta to 2 N and 4 Ta; C to 1 Ta; N to 2 Ta", "TaCpN*": "Ta to 2 N and 4 Ta; C to 1 Ta; N to 2 Ta", "H*": "H to 2 Ta"}, "along_the_path": {"before": {"eV_against_the_top_on_the_structures_mesh": -0.39, "parting_N12–H13_Å": 1.04, "bonded": "Ta to 2 N and 4 Ta; C to 1 Ta; N to 2 Ta"}, "top": {"eV_against_the_top_on_the_structures_mesh": 0.0, "parting_N12–H13_Å": 1.39, "bonded": "Ta to 2 N and 4 Ta; N to 2 Ta; H to 1 Ta"}, "after": {"eV_against_the_top_on_the_structures_mesh": -1.01, "parting_N12–H13_Å": 2.56, "bonded": "Ta to 2 N and 4 Ta; N to 2 Ta; H to 1 Ta"}}, "at_the_top": {"bonds_to_the_slab_Å": {"Ta1–N(s)": [2.11, 2.14], "Ta1–Ta(s)": [2.83, 2.9, 3.18, 3.32], "N12–Ta(s)": [2.04, 2.1], "H13–Ta(s)": [2.27]}, "own_bonds_Å": {"Ta1–C2": 2.4, "Ta1–C4": 2.4, "C2–C4": 1.42, "Ta1–C6": 2.42, "C4–C6": 1.43, "Ta1–C8": 2.38, "C6–C8": 1.42, "Ta1–C10": 2.35, "C2–C10": 1.44, "C8–C10": 1.44, "Ta1–N12": 2.32, "Ta1–H13": 1.91}, "bader_charge_e": -0.39, "bader_charges_e": {"Ta1": 1.56, "C2": -0.14, "C4": -0.15, "C6": -0.15, "C8": -0.16, "C10": -0.24, "N12": -1.32}, "work_function_eV": {"clean": 4.28, "with_it": 3.84}, "d_band_centre_of_the_bonded_atoms_when_clean_eV": 0.92, "largest_move_of_a_slab_atom_Å": 0.14, "wavenumbers_cm-1": "1220i 43 58 69 121 139 153 300 315 335 345 521 578 588 593 767 783 799 810 826 863 873 966 986 1019 1036 1050 1090 1230 1315 1350 1397 1402 1490 3037 3136 3145 3153 3158", "structure_Å": "Ta1 0.00 0.00 1.05; C2 1.13 0.94 2.94; H3 1.42 1.99 2.93; C4 -0.10 0.42 3.41; H5 -0.92 0.99 3.83; C6 -0.08 -1.00 3.24; H7 -0.88 -1.69 3.51; C8 1.16 -1.35 2.63; H9 1.50 -2.35 2.39; C10 1.91 -0.14 2.40; H11 2.97 -0.09 2.13; N12 -1.94 1.18 0.54; H13 -0.74 1.76 0.92; Ta(s) -1.65 0.12 -1.25; Ta(s) 0.34 -2.51 -0.88; Ta(s) 0.32 2.71 -0.85; N(s) 0.38 0.67 -0.95; Ta(s) 2.46 0.06 -0.48; N(s) -1.18 -1.50 0.14; Ta(s) -2.82 2.70 -0.48"}}, "run_times": ["a search for a fragment's poses with the learned potential PET-MAD (109 atoms): 879 s on 16 vCPUs (AMD EPYC).", "a search for a step's saddles with the learned potential PET-MAD (109 atoms): 1,019 s on 16 vCPUs (AMD EPYC).", "rev-vdW-DF2 search for a saddle and its ends in our DFT code, with the learned potential PET-MAD choosing the steps, 2 runs (109 atoms): 1,010 to 1,507 s each on 16 vCPUs (AMD EPYC).", "rev-vdW-DF2 relaxation of a slab in our DFT code (96 atoms): 72 s on 16 vCPUs (AMD EPYC).", "rev-vdW-DF2 single point on a slab in our DFT code, with a search for lower electronic states, 3 runs (96 to 109 atoms): 51 to 1,293 s each on 16 vCPUs (Intel Xeon).", "r²SCAN+rVV10 single point on a slab in our DFT code, with a search for lower electronic states, 2 runs (96 to 109 atoms): 514 to 989 s each on 16 vCPUs (Intel Xeon).", "optB88-vdW single point on a slab in our DFT code, with a search for lower electronic states, 2 runs (96 to 109 atoms): 78 to 90 s each on 16 vCPUs (AMD EPYC).", "RPBE single point on a slab in our DFT code, with a search for lower electronic states, 2 runs (96 to 109 atoms): 153 to 187 s each on 16 vCPUs (Intel Xeon).", "searches for saddles and their ends with a learned potential, and not DFT (109 atoms): 17 s on one shared H100.", "rev-vdW-DF2 force constants of an adsorbate by finite differences in our DFT code, 3 runs (109 atoms): 590 to 1,087 s each on 16 vCPUs (AMD EPYC)."]}